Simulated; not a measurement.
{"formula": "DyNiAl", "space_group": "P-62m", "property": "orbital make-up of the electronic states", "method": {"name": "r²SCAN, with Löwdin's projections of the states", "program": "our DFT code", "known_error": "In our tests on 61 crystals, our DFT code and VASP agreed within 0.05 eV on a centre and 1 point on a share nine times in ten, but another choice of orbitals often changes a share by 10 to 60% of itself, and typically moves a centre by 0.1 eV, or by 0.3 for an early metal's d and 0.7 for a metal's p."}, "notes": ["Our DFT code projects the states on free atoms' orbitals, made orthogonal by Löwdin's method, and our own script averages over energy, so counts and shares are approximate.", "A shell's centre is the mean energy of the middle 80% of its filled states, over all its element's atoms, and its marks are the means around their 10% and 90% points. Its count includes its share of the bonds, so a formally empty shell has one too.", "Energies are from the Fermi level, and states are counted down to −12 eV, or −17 for Dy 5d and Al 3p. A shell may have gaps between its marks, so its centre is a mean and needn't be a level. Weight in a distant band can pull a mark far out, and the centre too.", "Densities of states are of both spins, and are converged to about 5%, except beside narrow peaks and in dips. Those at the Fermi level are averaged over about 0.1 eV, so beside a steep edge they take in its tail.", "The rest of the states lies in shells that aren't named, such as most elements' outer s, or in no orbital, as between the atoms. Most metals' empty p shells aren't projected on, so their neighbours' counts and shares take in part of that weight.", "The d shell of Dy is wide enough to take in part of the neighbours' states, so its weight in the filled states and at the Fermi level can be too high.", "The remaining notes are on the crystal's structure and ground state.", "A real form can lie above another if it is made at high pressure or temperature. DFT can also misrank two forms, as r²SCAN puts rutile above anatase, and hcp Co above bcc.", "Dy is calculated as trivalent, with its 4f electrons held in the core, so their moment and levels are left out. Its PAW file is pslibrary's, regenerated with an added f projector that was set by agreement with VASP."], "caution": "The crystal's structure or ground state is in some doubt; see the notes after the results.", "structure": {"cell": {"a": 6.895, "c": 3.891}, "sites": [["Dy", "3f", 0.4178, 0, 0], ["Ni", "1a", 0, 0, 0], ["Ni", "2d", "1/3", "2/3", 0.5], ["Al", "3g", 0.7668, 0, 0.5]], "relaxed_in": "r²SCAN", "starting_structure": "a calculated one from the Materials Project"}, "values": {"filled_shells": {"Dy 5d": {"electrons_per_atom": 2.3, "centre_eV": -2.28, "lower_mark_eV": -4.9, "upper_mark_eV": -0.3}, "Ni 3d": {"electrons_per_atom": 8.9, "centre_eV": -1.96, "lower_mark_eV": -2.8, "upper_mark_eV": -1.1}, "Al 3p": {"electrons_per_atom": 2.3, "centre_eV": -2.68, "lower_mark_eV": -5.9, "upper_mark_eV": -0.4}}, "states_at_the_fermi_level_per_eV_per_atom": 0.78, "mean_states_per_eV_per_atom_in_ranges_from_the_fermi_level": {"−1.5 to 0 eV": 0.67, "−0.3 to 0 eV": 0.67, "0 to 0.3 eV": 0.7, "0 to 1.5 eV": 0.49}, "shares_at_the_fermi_level_percent": {"Dy 5d": 36, "Al 3p": 30, "Ni 3d": 22, "the rest": 12}, "states_at_the_fermi_level_per_eV_per_atom_of_its_element": {"Dy 5d": 0.85, "Ni 3d": 0.5, "Al 3p": 0.7}}, "ground_state": {"method": "r²SCAN", "program": "our DFT code", "energy_above_hull_meV_per_atom": 7, "magnetic_order_without_4f_moments": "none"}, "notes_on_the_results": {"notes": ["Within 1.5 eV of the Fermi level the density of states, per eV and atom and averaged over about 0.1 eV, is highest (1.18) at the lower end of that range. Within 1.5 eV of the Fermi level it is lowest (0.28) at +1.45 eV.", "The remaining notes are on the crystal's structure and ground state.", "The crystal lies 7 meV per atom above another structure of this formula, one built by analogy with a form of DyNiGa, in space group Pnma."]}, "run_times": {"this_property": ["Our DFT code, r²SCAN single point with density of states (9 atoms, 324 k-points, 2,057-point k-mesh for the density of states): 82 s on 4 vCPUs (AMD EPYC)."]}}